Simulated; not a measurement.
{"formula": "TlGaBr4", "space_group": "P2_1/c", "property": "spin–orbit splittings at the band edges", "method": {"name": "r²SCAN with spin–orbit coupling", "program": "dft", "known_error": "In our tests on 11 semiconductors with no atom heavier than tellurium, r²SCAN's split-off energies were typically 5% under the measured ones (in Carrier and Wei, arXiv:cond-mat/0403409), while its gaps are usually too narrow, and its spin splittings have had only one test against measurement (Sakano et al., arXiv:1205.3005)."}, "notes": ["The bands, and so the gap, were made self-consistent with spin–orbit coupling, with no atom moved.", "The crystal has an inversion, which with time reversal keeps every level twofold, so no band's spins are split.", "Coordinates of k are in the reciprocal axes of the conventional cell.", "The remaining notes are on the crystal's structure and ground state.", "Without spin–orbit coupling, the gap in r²SCAN+rVV10 of a halide of Tl or Pb is typically about 10% too narrow.", "With spin–orbit coupling a gap in r²SCAN+rVV10 is usually too narrow, so it needn't be nearer the real one than the gap without."], "caution": "The crystal's structure or ground state is in some doubt; see the notes after the results.", "values": {"r²SCAN_gap_without_the_coupling_eV": 3.96, "r²SCAN_gap_with_the_coupling_eV": 3.83, "valence_top_at": "zone-boundary point k = (0.5, 0, 0)", "conduction_bottom_at": "near k = (0, 0.25, 0)", "valence_spin_splitting_meV": 0, "valence_spin_splitting_coefficient_α_eV_Å": 0, "conduction_spin_splitting_meV": 0, "conduction_spin_splitting_coefficient_α_eV_Å": 0}, "structure": {"cell": {"a": 12.265, "b": 10.747, "c": 12.535, "beta": 108.68}, "sites": [["Tl", "4e", 0.2012, 0.1386, 0.1239], ["Tl", "4e", 0.2924, 0.6492, 0.9808], ["Ga", "4e", 0.0179, 0.1423, 0.79], ["Ga", "4e", 0.4998, 0.578, 0.773], ["Br", "4e", -0.0003, 0.6232, 0.9003], ["Br", "4e", 0.0827, 0.5431, 0.3877], ["Br", "4e", 0.1516, 0.2023, 0.3758], ["Br", "4e", 0.1644, 0.685, 0.6957], ["Br", "4e", 0.3043, 0.0483, 0.6976], ["Br", "4e", 0.3964, 0.5747, 0.5806], ["Br", "4e", 0.4251, 0.0803, 0.3613], ["Br", "4e", 0.4792, 0.737, 0.3609]], "relaxed_in": "r²SCAN+rVV10", "starting_structure": "a calculated one from the Materials Project"}, "ground_state": {"method": "r²SCAN+rVV10", "program": "dft", "energy_above_hull_meV_per_atom": 0, "magnetic_order": "none"}, "notes_on_the_results": {"notes": ["Without the coupling, neither edge is a threefold level that lies clear of the other bands, so no split-off energy is given.", "The remaining notes are on the crystal's structure and ground state.", "The ground state's band edges weren't searched for again with spin–orbit coupling, so its gap with that may be too wide."]}, "run_times": {"this_property": ["r²SCAN single point, 2 runs (48 atoms): 10 s (8 k-points) and 20 s (24 k-points) on 16 vCPUs (AMD EPYC).", "r²SCAN single point with band energies, 3 runs (48 atoms, 8 k-points): from 16 s (bands at 9 k-points) to 40 s (bands at 42 k-points) on 16 vCPUs (AMD EPYC), summing to 81 s.", "r²SCAN+SOC single point with band energies (48 atoms, 8 k-points, with a search for the band edges over many further k-points): 77 s on 16 vCPUs (AMD EPYC).", "Together these used 50 vCPU-minutes."]}}